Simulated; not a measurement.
{"formula": "Zr2NiP2", "space_group": "P6_3/mmc", "property": "Seebeck coefficient against doping and temperature", "of": {"carriers": "electrons"}, "method": {"name": "Boltzmann equation at a constant relaxation time, on HSE06's bands with spin–orbit coupling, as our own script fitted them to its levels and r²SCAN's", "program": "The DFT code and BoltzTraP2 26.3.1", "known_error": "In our tests on five undoped semimetals at 300 K, it had the wrong sign in two, and missed the measured coefficients by 8 to 79 μV/K, while it gave another, Fe₂VAl, a false gap of about 1 eV. In later tests with the DFT code on ScAs and WSi₂, whose bands overlap by over 1 eV, it had the right signs, and missed their small coefficients by up to 7 μV/K. Our only test on a doped crystal whose bands overlap by over 0.1 eV in r²SCAN was Cu₃SbSe₄, which is really a semiconductor, and there it missed measured coefficients by up to 370 μV/K. Our checks add no k-points between the lines that a note describes, so a value can occasionally be off by several times what they show, above all where many bands cross near an edge, as in a supercell."}, "notes": ["Each mass is that of one parabolic band with as many electrons and the same conductivity or Seebeck coefficient. Those are of the electrons alone, and count the undoped crystal's own among them.", "The values without an axis are for grains of all orientations side by side.", "While one sign of carrier conducts, the coefficient depends on how the relaxation time changes with energy, and not on its length. The second set of values has scattering in proportion to the density of states, which in doped crystals missed measurements by more, nearly always falling short, and sometimes had the wrong sign. Among undoped semimetals it had the measured sign in CoSi, NbP, NbAs, TaAs and ScAs, but on r²SCAN's bands not in Fe₂VAl.", "Doping only moves the Fermi level in the static crystal's bands, which is crude at 10²¹ per cm³. Phonon drag and polarons are left out, and whether the crystal can be so doped or so heated isn't calculated."], "caution": "Some of these results are doubtful; see the notes after them.", "values": {"net_doping_per_cm3": [1e+18, 1e+19, 1e+20, 1e+21], "seebeck_coefficient_microvolt_per_K": {"300 K": [-7, -7, -8, -17], "600 K": [-16, -16, -18, -29], "900 K": [-23, -24, -25, -38]}, "seebeck_coefficient_with_scattering_by_density_of_states_microvolt_per_K": {"300 K": [-2, -2, -3, -5], "600 K": [-6, -6, -6, -8], "900 K": [-8, -8, -8, -9]}, "seebeck_coefficient_by_axis_microvolt_per_K": {"a": {"300 K": [-7, -7, -9, -15], "600 K": [-14, -14, -16, -26], "900 K": [-18, -19, -20, -32]}, "c": {"300 K": [-7, -7, -8, -21], "600 K": [-21, -21, -22, -36], "900 K": [-34, -35, -36, -49]}}, "conductivity_over_relaxation_time_1e18_per_ohm_m_s": {"300 K": [140, 140, 140, 170], "600 K": [140, 140, 140, 170], "900 K": [150, 150, 150, 180]}, "conductivity_over_relaxation_time_by_axis_1e18_per_ohm_m_s": {"a": {"300 K": [140, 140, 140, 170], "600 K": [150, 150, 150, 170], "900 K": [150, 150, 160, 180]}, "c": {"300 K": [130, 130, 130, 160], "600 K": [130, 130, 140, 170], "900 K": [140, 140, 140, 170]}}, "undoped_seebeck_coefficient_microvolt_per_K": {"300 K": -7, "600 K": -16, "900 K": -23}, "undoped_seebeck_coefficient_with_scattering_by_density_of_states_microvolt_per_K": {"300 K": -2, "600 K": -6, "900 K": -8}, "undoped_seebeck_coefficient_by_axis_microvolt_per_K": {"a": {"300 K": -7, "600 K": -14, "900 K": -18}, "c": {"300 K": -7, "600 K": -21, "900 K": -34}}, "undoped_conductivity_over_relaxation_time_1e18_per_ohm_m_s": {"300 K": 140, "600 K": 140, "900 K": 150}, "undoped_conductivity_over_relaxation_time_by_axis_1e18_per_ohm_m_s": {"a": {"300 K": 140, "600 K": 150, "900 K": 150}, "c": {"300 K": 130, "600 K": 130, "900 K": 140}}, "undoped_carriers_of_each_sign_per_cm3": {"300 K": 7.3e+20, "600 K": 7.8e+20, "900 K": 8.7e+20}, "fermi_level_above_the_conduction_band_bottom_eV": {"300 K": [0.4, 0.41, 0.42, 0.52], "600 K": [0.4, 0.4, 0.41, 0.52], "900 K": [0.4, 0.4, 0.41, 0.51]}, "conductivity_mass_in_electron_masses": {"300 K": [0.22, 0.22, 0.22, 0.28], "600 K": [0.23, 0.23, 0.23, 0.28], "900 K": [0.25, 0.25, 0.25, 0.29]}, "seebeck_mass_in_electron_masses": {"300 K": [0.74, 0.74, 0.78, 1.1], "600 K": [0.8, 0.8, 0.82, 1.0], "900 K": [0.85, 0.85, 0.87, 1.0]}, "highest_power_factor_over_relaxation_time_1e10_W_per_m_K2_s": {"300 K": 4.9, "600 K": 14, "900 K": 25}, "doping_at_that_power_factor_per_cm3": {"300 K": 1e+21, "600 K": 1e+21, "900 K": 1e+21}, "seebeck_coefficient_at_that_power_factor_microvolt_per_K": {"300 K": -17, "600 K": -29, "900 K": -38}, "overlap_of_these_bands_eV": 0.89}, "structure": {"cell": {"a": 3.753, "c": 13.162}, "sites": [["Zr", "4f", "1/3", "2/3", 0.6102], ["Ni", "2b", 0, 0, 0.25], ["P", "2a", 0, 0, 0], ["P", "2c", "1/3", "2/3", 0.25]], "relaxed_in": "r²SCAN", "starting_structure": "a calculated one from the Materials Project"}, "ground_state": {"method": "r²SCAN", "program": "dft", "energy_above_hull_meV_per_atom": 0, "magnetic_order": "none"}, "notes_on_the_results": {"notes": ["The bands are r²SCAN's, corrected by a fit to HSE06's own levels at 52 k-points. Near the edges the fit misses a point that is left out of it by about 17 meV, on average.", "The bands have an overlap of 0.89 eV, against an overlap of 0.72 eV in r²SCAN with spin–orbit coupling. A narrow gap or an overlap can change much with the method, and these results with it.", "The sums count the calculated bands' states within 1.2 eV of the band edges, with BoltzTraP2's limit on the Fermi function's argument (fd._FD_XMAX) set to 60. For the second set, our script finds the mean squared velocity at each energy in bins of 0.005 meV, on up to eight randomly shifted k-meshes.", "BoltzTraP2 interpolated the bands from 2,116 k-points that symmetry leaves distinct, and misses further points in and around the overlap by about 5 meV. The crystal's lattice planes lie up to 13.2 Å apart, so each k-point near a band edge was put on a line of 12 across the zone, at right angles to those planes. As a check, the sums were repeated with lines of half as many, and with a Fourier series that is smoother from one line to the next, and on a coarser mesh of the interpolated bands, each time with other random shifts. That changes the given tables of Seebeck coefficients and conductivities by 5% or less, with a coefficient's size taken as at least 86 μV/K and at most 500.", "If the real crystal has a gap, even HSE06 may leave it too narrow or closed, since the structure was relaxed without one, which can move the bonds that set it.", "The undoped crystal's own electrons and holes change the coefficient by 10 μV/K or more up to 10²¹ per cm³ at 300 K, up to 10²¹ at 600 K and up to 10²¹ at 900 K, and the second set's often at heavier doping and lower temperature too. Those values hang on the overlap, and on giving electrons and holes the same relaxation time.", "The undoped values hang on the overlap, and the coefficient above all on the assumption that electrons and holes have the same relaxation time.", "The highest power factor is sought among the dopings of 10¹⁷ to 10²¹ per cm³ that give the coefficient the carriers' own sign, and leave the Fermi level within 0.5 eV of the overlap. At 300, 600 and 900 K it is still rising at one of those limits. At 300, 600 and 900 K its coefficient is under 100 μV/K in size, so the carriers' own conduction of heat would leave a poor thermoelectric."]}, "run_times": {"this_property": ["r²SCAN+SOC single point with band energies, 22 runs (10 atoms, 484 k-points): from 15 s (bands at 10 k-points) to 1.7 min (bands at 123 k-points) on 16 vCPUs, summing to 18 min.", "Gaussian-process model of a hybrid's correction to the bands, 4 runs: 2 s each on 4 vCPUs (AMD EPYC), summing to 8 s.", "HSE06+SOC single point with band energies, 3 runs (10 atoms, 50 k-points, light settings): from 7.8 min (bands at 12 k-points) to 10 min (bands at 18 k-points) on 16 vCPUs (AMD EPYC), summing to 26 min.", "BoltzTraP2, band interpolation and Boltzmann transport, 4 runs (10 atoms, 15 bands): from 55 s to 2.3 min (both of those: 2,116 irreducible k-points) on 4 vCPUs, summing to 6.9 min.", "Together these used 12 vCPU-hours."]}}